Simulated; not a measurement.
{"formula": "Li4Sc3US8", "space_group": "R-3m", "property": "electric field gradients and quadrupole couplings", "method": {"name": "r²SCAN", "program": "dft", "known_error": "In our tests on 74 crystals, none a known magnet or with a U, 83 quadrupole couplings lay typically 10% from the measured ones, but small ones can be far off, and in four salts with nearly degenerate d orbitals Fe's Mössbauer splittings were mostly 1.6 to 3 times too large."}, "notes": ["The gradients are for atoms at rest. Vzz is the tensor's principal value of largest size. A coupling is the size of eQVzz/h, for the isotope's tabulated quadrupole moment Q (Stone, IAEA, INDC(NDS)-0833, 2021). A site's number counts its element's sites in the structure's order.", "Spin–orbit coupling is left out, which can move the gradients at and beside U. In our tests it moved some heavy elements' by next to nothing, and Bi's in Bi₂Se₃ by over half.", "The gradients are those of the magnetic state, whose order, uneven filling of the orbitals or slight distortion can give a site a gradient or an asymmetry that the structure's symmetry forbids. Where it makes a site's atoms differ, the largest is given. An NQR line leaves out the hyperfine field of that order, which would split it.", "The remaining notes are on the crystal's structure and ground state.", "A partly filled 5f shell has several states in r²SCAN, and a calculation can end in one that is up to 0.1 eV per atom above the lowest, with another gap and another ranking of the magnetic orders.", "The ground state's moments on uranium are the spins alone, without the orbital moments that spin–orbit coupling brings. The real moments on uranium, and their order, may be quite different, or they may vanish.", "r²SCAN puts the filled 5f levels of uranium too high and the empty ones too low, which can close a gap, and then makes its magnetic order unreliable.", "r²SCAN can give a metal moments that are too large, or that the real one lacks, and can choose the wrong order."], "caution": "Some of these results are doubtful; see the notes after them.", "values": {"sites": {"Li1": {"Vzz_1e21_V_per_m2": 0.0}, "Li2": {"Vzz_1e21_V_per_m2": 0.02}, "Sc": {"Vzz_1e21_V_per_m2": 0.53, "asymmetry": 0.66, "Vzz_axis": "at 79° to its shortest bond (to S)", "isotope": "45Sc", "quadrupole_coupling_size_MHz": 2.84, "highest_NQR_line_MHz": 0.58}, "U": {"Vzz_1e21_V_per_m2": null}, "S1": {"Vzz_1e21_V_per_m2": -0.57, "asymmetry": 0.0, "isotope": "33S", "quadrupole_coupling_size_MHz": 0.955, "highest_NQR_line_MHz": 0.478}, "S2": {"Vzz_1e21_V_per_m2": -2.34, "asymmetry": 0.31, "isotope": "33S", "quadrupole_coupling_size_MHz": 3.93, "highest_NQR_line_MHz": 2.0}}}, "structure": {"cell": {"a": 7.531, "c": 18.35}, "sites": [["Li", "3a", 0, 0, 0], ["Li", "9e", 0.5, 0, 0], ["Sc", "9d", 0.5, 0, 0.5], ["U", "3b", 0, 0, 0.5], ["S", "6c", 0, 0, 0.2459], ["S", "18h", 0.1598, 0.8402, 0.0846]], "relaxed_in": "r²SCAN", "starting_structure": "a calculated one from the Alexandria database"}, "ground_state": {"method": "r²SCAN", "program": "dft", "energy_above_hull_meV_per_atom": 31, "magnetic_order": "ferromagnetic", "kind_of_order_is_decided_in_this_method": false}, "notes_on_the_results": {"notes": ["In 10²¹ V/m², Vzz comes out as +4.71 (asymmetry 0.00) at U. That isn't given as a value, since the f shell may be partly filled, and this calculation can't be relied on for which of its orbitals are filled.", "At Li1, Vzz is under 0.005 in size, and is counted as zero.", "At Li2, S1 and S2, a coarser mesh of k-points may change the gradient by up to a quarter, or by 0.04 × 10²¹ V/m² where it is small.", "At Li2 the asymmetry comes out as 0.39, and 7Li's coupling and highest NQR line as 0.022 and 0.011 MHz. Only Vzz is given as a value, and it shows only that the gradient is near zero, since in a metal so small a one may be mostly the k-mesh's noise.", "The remaining notes are on the crystal's structure and ground state.", "The magnetic order is undecided, since the lowest states are too close to rank with confidence."]}, "run_times": {"this_property": ["r²SCAN single point with electric field gradients, 2 runs (16 atoms, spin-polarised): 39 s (7×7×7 k-mesh) and 63 s (9×9×9 k-mesh) on 16 vCPUs (Intel Xeon)."]}}